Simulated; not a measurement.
{"formula": "Ga4SnS7", "space_group": "Pc", "property": "relaxed structure and ground state", "method": {"name": "revPBE", "program": "dft", "in_general": "The crystal is relaxed with density functional theory in a plane-wave PAW code, using revPBE, a GGA functional, with spin. DFT starts from a learned potential's guess (PET-MAD or PET-OMat) where that lies near the starting structure, and from the starting structure too where the guess goes far. A few collinear magnetic orders are tried wherever a moment survives, and the relaxation keeps the starting symmetry unless such an order lowers it. All this is at 0 K, for perfectly ordered crystals, without zero-point energy, spin–orbit coupling, a Hubbard U or long-range dispersion forces."}, "values": {"volume_Å3_per_atom": 25.57, "density_g_per_cm3": 3.37, "formation_energy_eV_per_atom": -0.619, "band_gap_eV": 2.14, "least_direct_gap_eV": 2.25, "magnetic_order": "none"}, "structure": {"cell": {"a": 7.483, "b": 6.61, "c": 12.87, "beta": 105.39}, "sites": [["Ga", "2a", 0, 0.0506, 0], ["Ga", "2a", 0.2435, 0.4305, 0.5029], ["Ga", "2a", 0.3594, 0.243, 0.2353], ["Ga", "2a", 0.4953, 0.0639, -0.0013], ["Sn", "2a", 0.8315, 0.3507, 0.1875], ["S", "2a", 0.0853, 0.0618, 0.1878], ["S", "2a", 0.213, 0.2375, 0.9282], ["S", "2a", 0.3656, 0.4312, 0.6836], ["S", "2a", 0.4652, 0.2633, 0.4275], ["S", "2a", 0.5876, 0.0509, 0.1868], ["S", "2a", 0.7319, 0.2453, 0.9599], ["S", "2a", 0.9624, 0.2736, 0.4358]], "relaxed_in": "revPBE", "starting_structure": "a measured one from the Crystallography Open Database", "before_relaxation": {"space_group": "Pc", "cell": {"a": 7.269, "b": 6.361, "c": 12.408, "beta": 106.56}, "sites": [["Ga", "2a", 0, 0.0627, 0], ["Ga", "2a", 0.2514, 0.4225, 0.5097], ["Ga", "2a", 0.3738, 0.2488, 0.2437], ["Ga", "2a", 0.5075, 0.0757, 0.0021], ["Sn", "2a", 0.8498, 0.3801, 0.1976], ["S", "2a", 0.0915, 0.0692, 0.1931], ["S", "2a", 0.2169, 0.2449, 0.9285], ["S", "2a", 0.368, 0.4135, 0.6951], ["S", "2a", 0.4828, 0.2634, 0.4391], ["S", "2a", 0.6094, 0.0647, 0.1948], ["S", "2a", 0.7327, 0.2652, 0.9536], ["S", "2a", 0.9613, 0.2716, 0.4375]]}}, "measured": ["Measured at an unlisted temperature: a = 7.269 Å, b = 6.361 Å, c = 12.408 Å and β = 106.56° (Luo et al., Chemistry of Materials, 2014; COD 4001920). The relaxed volume is 11.6% larger. In the measured cell, the relaxed fractional coordinates put every atom within 0.21 Å of its measured place."], "notes_on_the_results": {"notes": ["Relaxed Ga₄SnS₇: space group Pc, 24 atoms in the primitive cell, 25.57 Å³ per atom, 3.37 g/cm³", "Neighbours: Ga1, Ga2, Ga3 and Ga4 have 4 S at 2.26 to 2.40 Å [GaS₄ tetrahedron, angles 101 to 120°]. Sn has 4 S (2 at 2.69, 1 at 2.91 and 1 at 3.13 Å) [SnS₄, all to one side, with angles of 80 to 157°]. S1, S5 and S6 have 2 Ga at 2.30 to 2.34 Å (103 to 109° apart) and 1 Sn at 2.69 to 2.91 Å. S2 and S4 have 3 Ga at 2.34 to 2.40 Å. S3 has 2 Ga at 2.26 Å (106° apart). S7 has 2 Ga at 2.29 and 2.30 Å (106° apart) and 1 Sn at 3.13 Å. The shortest Ga–Sn distance is 3.55 Å and Ga–Ga 3.60 Å.", "Formation energy: −0.619 eV per atom, from α-Ga (space group Cmce), grey Sn (space group Fd-3m) and orthorhombic S₈ (space group Fddd).", "Magnetism: no moments survive from a start with parallel spins.", "Band gap (revPBE): 2.14 eV, indirect, from a point near k = (0.36, 0, −0.48) to Γ. The least direct gap is 2.25 eV, at Γ. Here k is in the reciprocal axes of the conventional cell."]}, "run_times": {"this_calculation": ["The learned potential PET-MAD, first guess at the structure, which DFT may not use (24 atoms): 11 s on 4 vCPUs (AMD EPYC).", "revPBE single point (24 atoms, 24 k-points, spin-polarised): 28 s on 4 vCPUs (AMD EPYC).", "revPBE single point (24 atoms, 72 k-points): 13 s on 16 vCPUs (AMD EPYC).", "revPBE relaxation (24 atoms, 24 k-points, 9 steps): 28 s on 16 vCPUs (AMD EPYC).", "revPBE single point with band energies (24 atoms, 18 k-points, bands at 70 k-points): 41 s on 16 vCPUs (AMD EPYC).", "revPBE single point with band energies (24 atoms, 18 k-points, bands at 15 k-points): 21 s on 4 vCPUs (AMD EPYC).", "Together these used 26 vCPU-minutes."]}}